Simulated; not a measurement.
{"formula": "MnRh3In2", "space_group": "Cmmm", "property": "Bader charges", "method": {"name": "r²SCAN, with Bader's analysis of the density", "program": "our DFT code", "known_error": "In our tests on over 100 crystals, our DFT code's and VASP's mean charges of an element differed by 0.01 e in the median, and by about 0.3 e at most, in perchlorates, where our DFT code's match a calculation with all the electrons."}, "notes": ["A Bader charge is not an oxidation state: in a salt it's usually smaller, and in an alloy it also counts how the atoms share the space.", "Our own script averages the atoms' charges, and gives any maximum of the density on a bond between two like atoms of a non-metal or metalloid to those atoms.", "Electrons between the atoms, as in an electride, count as an atom's unless the density has a maximum there.", "The remaining notes are on the crystal's structure and ground state.", "r²SCAN can give a metal moments that are too large, or that the real one lacks, and can choose the wrong order."], "values": {"mean_charges_e": {"Mn": 0.85, "Rh": -0.73, "In": 0.67}, "mean_basin_volumes_Å3": {"Mn": 11.0, "Rh": 17.9, "In": 14.6}}, "structure": {"cell": {"a": 4.461, "b": 13.386, "c": 6.294}, "sites": [["Mn", "4i", 0, 0.1682, 0], ["Rh", "4k", 0, 0, 0.2469], ["Rh", "8n", 0, 0.3313, 0.2425], ["In", "2b", 0.5, 0, 0], ["In", "2c", 0.5, 0, 0.5], ["In", "4j", 0, 0.1668, 0.5]], "relaxed_in": "r²SCAN", "starting_structure": "a calculated one from the Alexandria database"}, "ground_state": {"method": "r²SCAN", "program": "our DFT code", "energy_above_hull_meV_per_atom": 14, "magnetic_order": "ferromagnetic"}, "notes_on_the_results": {"notes": ["The remaining notes are on the crystal's structure and ground state.", "The crystal lies 14 meV per atom above another structure of this formula, one built by analogy with a form of TbRh₃In₂, in space group P-3m1."]}, "run_times": {"this_property": ["Our DFT code, r²SCAN single point with Bader charges (12 atoms, 600 k-points, spin-polarised): 88 s on 16 vCPUs (Intel Xeon)."]}}